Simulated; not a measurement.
{"formula": "CaAu2Bi", "space_group": "Fm-3m", "property": "Bader charges", "method": {"name": "r²SCAN, with Bader's analysis of the density", "program": "our DFT code", "known_error": "In our tests on over 100 crystals, our DFT code's and VASP's mean charges of an element differed by 0.01 e in the median, and by about 0.3 e at most, in perchlorates, where our DFT code's match a calculation with all the electrons."}, "notes": ["A Bader charge is not an oxidation state: in a salt it's usually smaller, and in an alloy it also counts how the atoms share the space.", "Our own script averages the atoms' charges, and gives any maximum of the density on a bond between two like atoms of a non-metal or metalloid to those atoms.", "Electrons between the atoms, as in an electride, count as an atom's unless the density has a maximum there.", "The values leave out spin–orbit coupling."], "structure": {"cell": {"a": 7.174}, "sites": [["Ca", "4a", 0, 0, 0], ["Au", "8c", 0.25, 0.25, 0.25], ["Bi", "4b", 0.5, 0.5, 0.5]], "relaxed_in": "r²SCAN", "starting_structure": "a calculated one from the Alexandria database"}, "values": {"mean_charges_e": {"Ca": 1.42, "Au": -0.84, "Bi": 0.25}, "mean_basin_volumes_Å3": {"Ca": 13.2, "Au": 26.7, "Bi": 25.7}}, "ground_state": {"method": "r²SCAN", "program": "our DFT code", "energy_above_hull_meV_per_atom": 111, "magnetic_order": "none"}, "run_times": {"this_property": ["Our DFT code, r²SCAN single point with Bader charges (4 atoms, 13×13×13 k-mesh): 10 s on 4 vCPUs (AMD EPYC)."]}}